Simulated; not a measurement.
{"formula": "FeS2", "space_group": "Pa-3", "property": "the band gap in LAK, TASK, mTASK or HLE17, semilocal stand-ins for a hybrid", "method": {"name": "a meta-GGA made for gaps, starting from the crystal as relaxed in r²SCAN", "program": "VASP 6.6.1", "settings": {"functional": "mTASK"}, "run_in": "mTASK", "in_general": "Each meta-GGA is self-consistent on the ground state's structure and magnetic order, without spin–orbit coupling. Against measured gaps, our mean signed errors for s–p semiconductors and for insulators over 4.5 eV were: TASK +0.1 and −0.5 eV, mTASK +0.4 and +0.5, LAK −0.2 and −2.4, HLE17 −0.3 and −1.7, and r²SCAN −0.6 and −2.5. All were low for oxides with empty d shells, and TASK averaged −0.7 in oxides and fluorides. VASP gives the levels, and our own scripts find the band edges. Any check in GPAW calls Libxc through a wrapper of our own for LAK and HLE17, and makes some of its PAW files afresh."}, "values": {"band_gap_in_mTASK_in_eV": 1.23, "excess_of_the_least_direct_gap_over_the_band_gap_in_mTASK_in_eV": 0.09}, "structure": {"cell": {"a": 5.403}, "sites": [["Fe", "4a", 0, 0, 0], ["S", "8c", 0.385, 0.385, 0.385]], "relaxed_in": "r²SCAN", "starting_structure": "a measured one from the Crystallography Open Database"}, "notes_on_the_results": {"notes": ["Band gap in mTASK, by VASP, on the structure that r²SCAN gave: 1.23 eV, indirect, from a point near k = (0.44, 0, 0) to Γ. The least direct gap is 1.32 eV, at Γ. Here k is in the reciprocal axes of the conventional cell.", "Band gap in r²SCAN itself, by our DFT code in the ground state: 0.91 eV, indirect, from a point near k = (0.45, 0, 0) to Γ."]}, "run_times": {"this_calculation": ["VASP, mTASK ground state and band-edge search (12 atoms, 108 k-points): 5.9 min on 16 vCPUs (AMD EPYC)."]}}